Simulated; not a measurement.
{"formula": "AlICl6", "space_group": "P2_1", "property": "doping limits", "method": {"name": "r²SCAN+rVV10 supercells of the charged native defects, at one k-point, corrected for their size, and set against HSE06's band edges", "program": "VASP 6.6.1, with our DFT code for the band edges and the permittivity, and pydefect 0.10.1 for the correction", "known_error": "Where two crystals' limits differed by 0.75 eV or more, the one with the lower value had reached the higher measured carrier density in 26 of 26 p-type pairs, mostly against three oxides, and 36 of 47 n-type ones, and in wide gaps the limits can be too hopeful by 0.7 eV or more."}, "notes": ["The remaining notes are on the crystal's structure and ground state.", "The gap of a halide in r²SCAN+rVV10 is typically 25 to 35% too narrow, by our tests.", "With spin–orbit coupling a gap in r²SCAN+rVV10 is usually too narrow, so it needn't be nearer the real one than the gap without."], "values": {"host_band_gap_eV": 3.42, "p_type_limit_above_valence_band_eV": null, "n_type_limit_below_conduction_band_eV": null, "growth_for_these_limits": "the best for each doping"}, "structure": {"cell": {"a": 6.052, "b": 10.849, "c": 6.981, "beta": 97.88}, "sites": [["Al", "2a", 0.0867, 0, 0.0215], ["I", "2a", 0.4856, 0.3422, 0.3062], ["Cl", "2a", 0.1888, 0.1272, 0.8224], ["Cl", "2a", 0.1932, 0.8138, 0.9521], ["Cl", "2a", 0.1998, 0.04, 0.315], ["Cl", "2a", 0.2005, 0.3868, 0.4915], ["Cl", "2a", 0.2778, 0.4924, 0.0007], ["Cl", "2a", 0.3053, 0.714, 0.4681]], "relaxed_in": "r²SCAN+rVV10", "starting_structure": "a measured one from the Crystallography Open Database"}, "ground_state": {"method": "r²SCAN+rVV10", "program": "our DFT code", "energy_above_hull_meV_per_atom": 9, "magnetic_order": "none"}, "notes_on_the_results": {"notes": ["The limits are from vacancies of Al, I and Cl; interstitial Al, I and Cl; the antisites Cl on Al, Cl on I, Al on Cl and I on Cl. Of the sites of Cl, only three were calculated. Net charges are in brackets, with any spin. With its electrons paired, each is taken at its usual charges, or, if it has none, at growing charges of both signs, up to one that is too great for it, and beyond 4 only as far as its ions' full charges lead. Unpaired electrons are tried where one of those states has a level for them. A listed state needn't be the defect's stable one anywhere in the gap, and at a high charge may include carriers that the host traps beside it. The supercell has 48 atoms, and its images lie 9.8 Å apart. There, at one k-point, VASP relaxed 100 defect structures with PBEsol, and then, with r²SCAN+rVV10, each defect's best at each charge that it held. A relaxation stops, often at its first step in the second functional, once it is predicted to gain under 4 meV more in the first or 8 meV in the second, and that gain is counted. One that runs out of steps may have up to 50 meV left. The size correction (after Kumagai and Oba) uses a static permittivity of 4.1 to 7.1 by axis.", "A limit is the Fermi level at which the first of these native defects costs nothing, and says nothing of whether a dopant dissolves or is shallow. The growth may be as rich in Cl and I as the element is at 0 K, and isn't limited by the hot gas.", "Aligned by the mean electrostatic potential, HSE06's valence-band top lies 0.61 eV below r²SCAN+rVV10's, and its conduction-band bottom 0.29 eV above r²SCAN+rVV10's, whose gap is 2.52 eV with the supercell's settings. These values leave out spin–orbit coupling, which narrows the ground state's gap by 0.12 eV. HSE06 can make a gap this wide too narrow, and both limits too hopeful. In our tests the limits were up to 0.7 eV too hopeful in main-group oxides and nitrides, and the gaps fell shortest in salts, while those of titanates and a tantalate were about right. The chemical potentials are bounded by the crystal's competing phases, calculated in our DFT code with r²SCAN+rVV10 at 0 K. Any lower form of its own formula is ignored. These energies put the crystal 9 meV per atom above its competing phases, which is within the functional's error, so the chemical potentials are those at which those phases coexist.", "p-type limit: not settled, since the whole cell rearranged around Cl on Al (2+), which might pin first. The structures that did settle put it at −0.03 eV or more, counted from the valence-band top into the gap. Only with the Fermi level at that value would the Cl vacancy (+) and interstitial Cl (+) cost nothing. This is with chemical potentials, counted from the elements at 0 K, of −6.91 eV for Al, −0.90 eV for I and −0.17 eV for Cl, in equilibrium with solid AlCl₃ from the Materials Project and solid ICl₃ from the Materials Project.", "In that growth, with the Fermi level at the valence-band top, the formation energies, in the order in which the donors would pin it, are 0.03 eV for the Cl vacancy (+), 0.03 eV for interstitial Cl (+), 0.80 eV for interstitial I (2+, spin 1/2), 1.33 eV for interstitial Al (3+), 1.48 eV for Al on Cl (3+, spin 1/2), 2.56 eV for Al on Cl (4+), 2.26 eV for interstitial I (3+), 0.79 eV for I on Cl (+, spin 1/2), 0.99 eV for interstitial I (+) and 3.90 eV for Al on Cl (2+). For a lower form of Al on Cl (2+), a lower form of Al on Cl (4+) and Al on Cl (+) there is only a rough estimate from PBEsol, by which each would pin the Fermi level later. Around the Cl vacancy (+), one Al atom nearby moves 1.3 Å away from the site, and then has 4 Cl at 2.07 to 2.27 Å.", "n-type limit: not settled, since the whole cell rearranged around one form of interstitial Cl (−), Cl on Al (4−), Cl on Al (3−) and Cl on I (4−), which might pin first. The structures that did settle put it at 1.00 eV or more, counted from the conduction-band bottom into the gap. With the Fermi level at that value, Cl on I (2−) and the Cl vacancy (−) cost nothing. This is with chemical potentials, counted from the elements at 0 K, of −6.57 eV for Al, −0.56 eV for I and −0.29 eV for Cl, in equilibrium with solid AlCl₃ from the Materials Project and solid ICl₃ from the Materials Project.", "In that growth, with the Fermi level at the conduction-band bottom, the formation energies, in the order in which the acceptors would pin it, are −2.00 eV for Cl on I (2−), −1.00 eV for the Cl vacancy (−), −2.73 eV for the I vacancy (3−), −1.76 eV for Cl on Al (2−), −2.82 eV for the Al vacancy (4−, spin 1/2), −1.30 eV for the I vacancy (2−, spin 1/2), −1.70 eV for the Al vacancy (3−), −0.53 eV for interstitial Cl (−), −1.02 eV for the Al vacancy (2−, spin 1/2), −0.43 eV for Cl on I (−, spin 1/2) and −0.29 eV for Cl on Al (−, spin 1/2). For the I vacancy (4−), Al on Cl (2−), Al on Cl (4−), I on Cl (2−) and I on Cl (4−) there is only a rough estimate from PBEsol, by which each would pin the Fermi level later. Cl on I (2−) has 1 Cl at 2.03 Å, where I had 4 Cl at 2.34 to 2.84 Å, and lies 1.5 Å off the site, and 2 Cl atoms have moved 0.8 to 1.1 Å off their sites.", "Interstitial Al (2+), Cl on Al (4+), Cl on I (2+), Cl on I (+), I on Cl (2+), I on Cl (4+) and I on Cl (3+) are left out, since each doesn't hold that charge here, and takes electrons from the valence band or from distant atoms. One of the runs for I on Cl (2−) gave no usable energy, so a cheaper form may have been missed. A hole or an electron in a wide orbital that is made of a band's own states is taken to move with that band's edge from r²SCAN to HSE06. The formation energies above include that change, which is 1.22 eV for interstitial I (3+)."]}, "run_times": {"this_property": ["Our DFT code, r²SCAN single point (16 atoms, 24 k-points): 13 s on 4 vCPUs (Intel Xeon).", "Our DFT code, r²SCAN single point (16 atoms, 90 k-points): 26 s on 16 vCPUs (Intel Xeon).", "Our DFT code, r²SCAN single point with band energies (16 atoms, 24 k-points, bands at 79 k-points): 21 s on 16 vCPUs (Intel Xeon).", "Our DFT code, r²SCAN single point with band energies, 2 runs (16 atoms): 25 s (48 k-points, bands at 4 k-points) and 28 s (24 k-points, bands at 15 k-points) on 4 vCPUs (Intel Xeon).", "Our DFT code, HSE06 single point with band energies (16 atoms, 24 k-points, bands at 3 k-points): 2.2 min on 16 vCPUs (Intel Xeon).", "Our DFT code, r²SCAN DFPT Γ-point phonons, permittivity and Born charges with their ground state (16 atoms, 40 k-points, 192-point k-mesh for the field's response in a reduced basis): 22 min on 16 vCPUs (Intel Xeon).", "pydefect, finite-size charge corrections, 121 runs: 2 to 3 s each on 4 vCPUs, summing to 5.0 min.", "Our DFT code, r²SCAN DFPT permittivity and Born charges with their ground state (16 atoms, 40 k-points, 192-point k-mesh for the field's response in a reduced basis): 2.4 min on 16 vCPUs (AMD EPYC).", "Our DFT code, RPA@r²SCAN dielectric matrix at one q-point with its ground state (16 atoms, 2 k-points, 1,894 empty bands, 150 eV screening cutoff): 2.3 min on 16 vCPUs (AMD EPYC).", "Our DFT code, DD-RSH-CAM single point (16 atoms, 24 k-points): 2.2 min on 16 vCPUs (AMD EPYC).", "Our DFT code, DD-RSH-CAM's screened stand-in single point with band energies (16 atoms, 24 k-points, bands at 3 k-points): 2.3 min on 16 vCPUs (AMD EPYC).", "Its runs, timed or not, include those on the perfect crystal, and any on an element, but not those behind its hull of competing phases."]}}